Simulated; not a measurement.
{"formula": "Mg5AgSn4", "space_group": "P4/mmm", "property": "plasma frequency and Fermi velocity", "method": {"name": "r²SCAN", "program": "The DFT code and BoltzTraP2 26.3.1", "known_error": "In our tests on 28 metals, its plasma frequencies missed the measured ones by 13% in the median and were mostly too high, most of all in the magnets Fe and FeSn, at 1.7 and 2.6 times the measured."}, "notes": ["BoltzTraP2 interpolated the bands from 10947 irreducible k-points. The sums over the Fermi surface are at 300 K, without spin–orbit coupling. The plasma frequency is Drude's, unscreened. All electrons are taken to have one mean free path λ, which isn't calculated. Correlations that make electrons heavier are left out.", "The remaining notes are on the crystal's structure and ground state.", "r²SCAN puts grey tin, the reference for Sn, about 0.1 eV per atom too far below white tin, the metal (against the real difference in Mehl et al., arXiv:2010.07168). So a metal's formation energy can be about 0.1 eV too high for each Sn atom, as our fit to measured intermetallics also finds, with a wide scatter. That changes its energy above the hull only where elemental Sn is a competing phase."], "structure": {"cell": {"a": 3.288, "c": 20.747}, "sites": [["Mg", "1a", 0, 0, 0], ["Mg", "2g", 0, 0, 0.208], ["Mg", "2g", 0, 0, 0.419], ["Ag", "1d", 0.5, 0.5, 0.5], ["Sn", "2h", 0.5, 0.5, 0.1039], ["Sn", "2h", 0.5, 0.5, 0.3124]], "relaxed_in": "r²SCAN", "starting_structure": "a calculated one from the Alexandria database"}, "values": {"plasma_frequency_eV": 8.22, "rms_fermi_velocity_1e5_m_per_s": 12.2, "resistivity_times_mean_free_path_1e-16_ohm_m2": 9.47, "lowest_plasma_frequency_eV": 5.91, "highest_plasma_frequency_eV": 9.16, "resistivity_times_mean_free_path_along_best_axis_1e-16_ohm_m2": 8.13, "resistivity_times_mean_free_path_along_worst_axis_1e-16_ohm_m2": 14.1}, "ground_state": {"method": "r²SCAN", "program": "dft", "energy_above_hull_meV_per_atom": 112, "magnetic_order": "none"}, "notes_on_the_results": {"notes": ["The plasma frequency is 9.16 eV in the ab plane and 5.91 along c, with a root mean square of 8.22. On their own k-mesh, these sums have 0.39 states per eV and atom at the Fermi level.", "The resistivity times λ is 8.13 × 10⁻¹⁶ Ω m² in the ab plane and 14.1 along c, with a harmonic mean of 9.47."]}, "run_times": {"this_property": ["r²SCAN single point with band energies (10 atoms, 196 k-points, bands at 56 k-points): 19 s on 4 vCPUs (AMD EPYC).", "r²SCAN single point with band energies, 19 runs (10 atoms, 196 k-points): from 11 s (bands at 108 k-points) to 45 s (bands at 1,825 k-points) on 16 vCPUs, summing to 8.8 min.", "BoltzTraP2, band interpolation and Boltzmann transport, 5 runs (10 atoms, 9 bands): from 14 s (108 irreducible k-points) to 27 s (1,530 irreducible k-points) on 4 vCPUs (AMD EPYC), summing to 86 s.", "BoltzTraP2, band interpolation and Boltzmann transport, 2 runs (10 atoms, 9 bands): 87 s (4,060 irreducible k-points) and 11 min (10,947 irreducible k-points) on 32 vCPUs.", "Together these used 9.3 vCPU-hours."]}}